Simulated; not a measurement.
{"material": "amorphous SiO₂/largely crystalline HfO₂ with an oxide layer of Ho, at 3.6×10¹⁴ cations/cm²", "family": "thinner and thicker dipole layers between amorphous silica and largely crystalline hafnia", "design": {"dopant": "Ho", "codopant": null, "share": 50, "cations": 4}, "added_cations_1e14_per_cm2": {"Ho": 3.63}, "method": "Learned potentials made this structure. NEP89 quenched the two films, and PET-MAD relaxed them, and then, with every mass set to 25 u, melted the middle of the stack at 5000 K, held it at 3200 K for 4.5 ps, cooled it to 1400 K in 9 ps and then to 100 K, and relaxed it. r²SCAN in our DFT code at 500 eV (PAW, Γ point, dipole correction) then relaxed it for up to 12 steps, towards 0.12 eV/Å. Atoms tagged 0 stayed where the potentials put them, and those tagged 2 moved as one body. The undoped stacks' and crystalline oxides' values were calculated beforehand in our DFT code, with the same PAW files. A threshold shift is the vacuum step of a blank, which is the same stack with a layer of HfO₂, less this stack's. The learned potential is poor for open 4f shells, so it melted Y in place of Ho, and only the DFT relaxation tells the two apart. There Ho is trivalent, with its 4f electrons held in the core, so their levels are left out of the gap. The blank's layer has as many cations as this one. What HSE06 adds to the blank is taken from a blank with eight. No cell was tested for whether bonds still join the silica to the hafnia.", "check_against_measurements": "At this dose the method failed its check. With La, Al and Y, mean shifts from the blank were 0.165 V off, where predicting no shift gives 0.166, though the three came out in the measured order. From the stack with no layer, which wasn't the check's zero, they were 0.05 V off. The measured values were interpolated or scaled from other doses, and the other elements and quantities are unchecked at this one. No measured shift was compared for Ho.", "limits": "There is no silicon channel, gate metal or fixed charge, and the layer was put at the interface by hand. The potentials have no explicit long-range electrostatics. PET-MAD's energies favour large dipoles more than r²SCAN's do, so it probably exaggerates differences between layers. The slab's free faces can set its gap. The melt's height is fixed by an assumed volume for each oxide, which the added thickness mostly repeats.", "note": "This is one small glass. Its step scatters from glass to glass by 0.6 to 1.2 V, depending on the layer, so only the mean of many is a prediction. A state's shares are as our DFT code divides it among the atoms, and another division would give other shares.", "caution": "Some of these results are doubtful; see the notes after them.", "zero_of_the_shifts": "The blank only adds HfO₂ to HfO₂, which should shift nothing, yet its vacuum step lies 0.21 ± 0.05 V from that of the stack with no layer, for an unknown cause. So the zero of these shifts is unsure by about that much, and those from the blank were mostly more negative than the measured ones. This layer's mean shift is negative from the blank and positive from the stack with no layer, so the calculation doesn't show which way it moves a threshold.", "threshold_shift_of_all_cells_V": {"mean": -0.063, "standard_error": 0.062, "cells": 128, "mean_from_the_stack_with_no_layer": 0.15}, "r2SCAN": {"vacuum_step_hafnia_less_silica_eV": -1.726, "slab_gap_eV": 4.217, "highest_filled_state_shares": {"Si": 0.0, "O": 0.94, "Hf": 0.05, "Ho": 0.0}, "lowest_empty_state_shares": {"Si": 0.0, "O": 0.43, "Hf": 0.56, "Ho": 0.01}, "threshold_shift_V": 0.714, "largest_force_left_eV_per_angstrom": 0.09, "dopants": {"Ho": {"effective_coordination_number": 5.2, "oxygen_bond_angstrom": 2.245, "share_of_its_oxygens_on_Si": 0.35, "share_of_its_oxygens_on_Hf": 0.82}}, "Si_O_Si_bridges": 43, "oxygens_on_one_Si": 10, "O_O_bonds": 0}, "structure_from_the_learned_potentials": {"cell_angstrom": [10.5, 10.5, 28.0], "elements": "Si O Si Si Si O O O O Si O O Si O O O O O Si O O Si O O Si Si O Si O Si O O O O Si O O Si O Si O O O Si Si O Si Si Si O Si O O O Si O O O O O O O O Si O O O O O Si O O Hf O Hf O O O O O O Hf O O O Hf Hf O Hf O O Hf Hf Hf O O Hf O Hf O O Hf Hf Hf O Hf O O O Hf O O Hf Hf Hf O O O O O O Hf O O Hf O O O O O O O O O O Hf O O Hf Hf O O O O O Ho O O O O Ho Ho Ho O", "tags": "0000100111000100000111001101100111011011100001101100001110011011110010002212121222122121222221112111211221222211221221211221112222211111121111111111111111", "positions_angstrom": [[8.664, 9.329, 6.329], [10.185, 8.838, 6.268], [7.684, 6.596, 6.182], [7.259, 2.282, 8.608], [7.948, 8.716, 11.783], [2.057, 10.131, 6.25], [5.978, 1.662, 7.815], [2.608, 5.555, 11.278], [4.113, 7.621, 12.149], [2.832, 2.405, 9.156], [9.453, 3.037, 5.336], [3.985, 9.291, 7.726], [4.941, 5.082, 6.356], [10.405, 1.13, 10.845], [10.035, 4.465, 7.585], [1.264, 8.725, 8.314], [8.048, 9.364, 7.85], [1.68, 3.224, 8.382], [7.469, 8.053, 8.649], [4.266, 10.244, 12.848], [3.24, 7.665, 9.557], [1.431, 0.726, 11.178], [6.226, 5.941, 5.839], [8.746, 0.332, 5.719], [5.258, 4.446, 9.322], [4.098, 6.005, 11.702], [8.416, 2.32, 7.493], [8.799, 1.219, 11.174], [4.147, 3.279, 9.458], [5.539, 1.998, 6.269], [4.389, 0.881, 5.998], [0.305, 5.497, 12.626], [0.851, 7.368, 10.681], [7.875, 1.452, 9.849], [3.386, 0.126, 7.04], [2.356, 1.905, 10.598], [0.434, 4.891, 10.019], [2.026, 5.938, 6.203], [8.466, 10.248, 11.757], [4.894, 9.061, 11.907], [6.72, 3.725, 9.193], [6.88, 1.986, 5.346], [7.811, 8.13, 5.581], [4.512, 8.522, 9.027], [0.859, 4.606, 8.499], [8.542, 2.34, 12.284], [3.232, 0.83, 13.599], [1.22, 8.806, 6.693], [1.018, 5.82, 11.217], [5.139, 5.551, 10.516], [9.922, 4.499, 5.956], [8.8, 5.603, 5.56], [1.813, 5.718, 7.804], [5.887, 7.891, 8.508], [2.322, 8.721, 18.293], [8.695, 5.12, 14.759], [6.414, 8.776, 12.336], [4.932, 5.23, 7.959], [3.539, 5.602, 5.737], [1.83, 9.764, 10.602], [0.034, 1.464, 14.674], [0.9, 5.006, 5.44], [4.865, 9.46, 10.329], [1.765, 8.362, 9.792], [7.924, 8.118, 10.226], [8.823, 7.98, 12.922], [4.967, 3.49, 6.045], [1.839, 7.519, 5.95], [1.835, 0.742, 12.745], [8.409, 1.913, 5.922], [7.998, 6.759, 7.797], [3.024, 1.074, 8.283], [6.258, 5.198, 21.138], [7.37, 3.448, 20.848], [7.144, 1.572, 17.116], [10.091, 10.446, 20.65], [5.154, 7.776, 16.77], [7.701, 1.699, 22.662], [0.713, 3.497, 16.896], [4.892, 1.695, 22.614], [10.09, 3.441, 20.646], [3.594, 10.445, 22.237], [5.842, 10.494, 16.962], [2.122, 10.444, 20.845], [7.372, 10.45, 20.849], [4.623, 0.022, 18.601], [1.006, 1.695, 21.127], [8.641, 4.707, 18.051], [1.008, 8.695, 21.13], [2.45, 8.696, 22.66], [2.449, 1.698, 22.653], [8.846, 3.445, 22.235], [1.008, 5.194, 21.128], [10.082, 3.341, 18.534], [0.877, 8.833, 18.98], [3.689, 2.353, 13.96], [6.259, 8.699, 21.136], [0.112, 6.433, 16.653], [9.494, 6.606, 18.228], [0.774, 8.608, 14.778], [4.842, 10.448, 20.654], [4.64, 6.9, 18.547], [1.873, 5.243, 17.055], [8.845, 10.448, 22.237], [7.703, 5.196, 22.664], [4.601, 3.549, 18.453], [10.144, 1.696, 22.607], [4.892, 5.197, 22.613], [2.12, 6.945, 20.846], [6.256, 1.698, 21.138], [0.395, 0.002, 16.882], [8.018, 2.764, 15.713], [3.595, 6.944, 22.238], [3.592, 3.445, 22.237], [9.871, 10.411, 18.57], [10.089, 6.944, 20.646], [4.892, 8.695, 22.61], [3.572, 8.647, 19.301], [2.449, 5.195, 22.659], [2.638, 5.806, 15.229], [0.734, 1.619, 18.987], [8.848, 6.946, 22.238], [7.702, 8.702, 22.664], [3.572, 1.738, 18.413], [7.4, 4.784, 16.253], [7.834, 6.822, 16.876], [4.841, 6.946, 20.654], [10.144, 5.193, 22.603], [4.841, 3.446, 20.655], [2.121, 3.447, 20.842], [10.144, 8.691, 22.606], [2.914, 0.117, 15.026], [8.811, 8.658, 18.389], [6.114, 8.692, 18.987], [5.866, 5.313, 18.964], [7.011, 8.663, 17.165], [0.594, 5.193, 18.941], [7.37, 6.949, 20.854], [10.05, 10.191, 15.153], [4.017, 4.323, 14.696], [6.099, 3.281, 17.187], [6.061, 1.554, 19.022], [2.874, 9.935, 17.37], [2.487, 7.395, 17.376], [8.753, 1.618, 18.314], [9.373, 3.156, 14.002], [3.38, 5.263, 18.483], [8.256, 10.135, 16.17], [3.307, 3.604, 16.608], [4.458, 5.162, 12.997], [10.027, 6.758, 14.195], [2.087, 1.594, 16.722], [2.929, 8.396, 15.405], [5.659, 5.061, 15.417]]}, "structure_after_r2SCAN": {"cell_angstrom": [10.5, 10.5, 28.0], "elements": "Si O Si Si Si O O O O Si O O Si O O O O O Si O O Si O O Si Si O Si O Si O O O O Si O O Si O Si O O O Si Si O Si Si Si O Si O O O Si O O O O O O O O Si O O O O O Si O O Hf O Hf O O O O O O Hf O O O Hf Hf O Hf O O Hf Hf Hf O O Hf O Hf O O Hf Hf Hf O Hf O O O Hf O O Hf Hf Hf O O O O O O Hf O O Hf O O O O O O O O O O Hf O O Hf Hf O O O O O Ho O O O O Ho Ho Ho O", "tags": "0000100111000100000111001101100111011011100001101100001110011011110010002212121222122121222221112111211221222211221221211221112222211111121111111111111111", "positions_angstrom": [[8.664, 9.329, 6.329], [10.185, 8.838, 6.268], [7.684, 6.596, 6.182], [7.259, 2.282, 8.608], [7.871, 8.67, 11.797], [2.057, 10.131, 6.25], [5.978, 1.662, 7.815], [2.538, 5.432, 11.177], [4.038, 7.37, 12.188], [2.799, 2.388, 9.166], [9.453, 3.037, 5.336], [3.985, 9.291, 7.726], [4.941, 5.082, 6.356], [10.322, 0.718, 10.699], [10.035, 4.465, 7.585], [1.264, 8.725, 8.314], [8.048, 9.364, 7.85], [1.68, 3.224, 8.382], [7.469, 8.053, 8.649], [4.173, 9.876, 12.878], [3.27, 7.592, 9.5], [1.383, 0.593, 11.07], [6.226, 5.941, 5.839], [8.746, 0.332, 5.719], [5.244, 4.403, 9.303], [4.027, 5.774, 11.683], [8.416, 2.32, 7.493], [8.782, 1.11, 11.122], [4.13, 3.237, 9.477], [5.539, 1.998, 6.269], [4.389, 0.881, 5.998], [0.193, 5.478, 12.498], [0.87, 7.356, 10.649], [7.842, 1.396, 9.823], [3.386, 0.126, 7.04], [2.198, 1.886, 10.562], [0.34, 4.897, 9.97], [2.026, 5.938, 6.203], [8.207, 10.245, 11.82], [4.848, 8.778, 11.916], [6.718, 3.714, 9.189], [6.88, 1.986, 5.346], [7.811, 8.13, 5.581], [4.512, 8.522, 9.027], [0.859, 4.606, 8.499], [8.754, 2.295, 12.169], [3.13, 0.494, 13.487], [1.22, 8.806, 6.693], [0.965, 5.796, 11.15], [5.129, 5.471, 10.524], [9.922, 4.499, 5.956], [8.8, 5.603, 5.56], [1.813, 5.718, 7.804], [5.887, 7.891, 8.508], [1.853, 7.915, 17.817], [8.283, 4.595, 14.528], [6.362, 8.47, 12.363], [4.932, 5.23, 7.959], [3.539, 5.602, 5.737], [1.999, 9.703, 10.525], [-0.296, 0.711, 14.329], [0.9, 5.006, 5.44], [4.878, 9.333, 10.393], [1.813, 8.305, 9.748], [7.935, 8.101, 10.242], [8.786, 8.068, 13.039], [4.967, 3.49, 6.045], [1.839, 7.519, 5.95], [1.752, 0.568, 12.636], [8.409, 1.913, 5.922], [7.998, 6.759, 7.797], [3.024, 1.074, 8.283], [5.8, 4.431, 20.643], [6.911, 2.681, 20.352], [6.688, 0.858, 16.706], [9.632, 9.678, 20.155], [4.67, 7.242, 16.27], [7.242, 0.932, 22.166], [0.117, 2.825, 16.342], [4.433, 0.928, 22.118], [9.632, 2.674, 20.151], [3.135, 9.678, 21.741], [5.378, 9.798, 16.482], [1.663, 9.677, 20.349], [6.913, 9.683, 20.353], [4.149, -0.733, 18.118], [0.548, 0.928, 20.632], [8.148, 4.062, 17.738], [0.55, 7.928, 20.634], [1.991, 7.929, 22.164], [1.99, 0.931, 22.158], [8.387, 2.678, 21.739], [0.549, 4.427, 20.633], [9.543, 2.607, 18.051], [0.397, 7.998, 18.485], [3.759, 1.947, 13.713], [5.8, 7.932, 20.641], [-0.337, 5.818, 16.339], [9.029, 5.949, 17.916], [0.597, 8.034, 14.527], [4.384, 9.681, 20.158], [4.215, 6.166, 18.015], [1.398, 4.544, 16.672], [8.387, 9.68, 21.741], [7.244, 4.429, 22.169], [4.109, 2.821, 17.969], [9.685, 0.929, 22.111], [4.434, 4.43, 22.117], [1.662, 6.178, 20.351], [5.797, 0.931, 20.642], [-0.061, -0.744, 16.467], [7.739, 2.178, 15.522], [3.136, 6.177, 21.743], [3.133, 2.678, 21.742], [9.362, 9.674, 18.062], [9.63, 6.177, 20.151], [4.433, 7.928, 22.114], [3.096, 7.86, 18.837], [1.99, 4.428, 22.163], [2.02, 4.94, 14.802], [0.285, 0.935, 18.478], [8.389, 6.178, 21.742], [7.243, 7.934, 22.168], [3.115, 0.984, 18.022], [6.94, 4.157, 15.985], [7.372, 6.159, 16.547], [4.382, 6.178, 20.158], [9.685, 4.426, 22.108], [4.382, 2.678, 20.159], [1.662, 2.68, 20.346], [9.685, 7.923, 22.11], [2.683, -0.217, 14.864], [8.306, 7.948, 18.043], [5.638, 7.941, 18.515], [5.43, 4.552, 18.46], [6.566, 8.001, 16.723], [0.144, 4.413, 18.492], [6.912, 6.182, 20.358], [9.636, 9.456, 14.646], [3.663, 3.821, 14.474], [5.565, 2.501, 16.651], [5.619, 0.791, 18.542], [2.382, 9.19, 16.957], [2.13, 6.655, 16.842], [8.266, 0.908, 17.963], [9.308, 2.667, 14.138], [2.922, 4.57, 18.085], [7.877, 9.483, 15.875], [2.773, 2.881, 16.279], [4.313, 4.836, 12.922], [9.713, 6.26, 14.121], [1.527, 0.886, 16.456], [2.733, 8.045, 15.026], [5.091, 4.664, 15.498]]}, "notes_on_the_results": {"known_limit": "Where our DFT code holds a lanthanide's 4f shell in the core, it uses pslibrary's PAW files with an added f projector. That projector was set by agreement with VASP, so a repeat in VASP isn't wholly independent. "}, "run_times": ["melt and quench of 2 cells with the learned potential PET-MAD, 64 runs (154 atoms): 1,901 to 5,498 s each on 4 vCPUs (AMD EPYC, Intel Xeon).", "r²SCAN relaxation in our DFT code, 128 runs (154 atoms): 103 to 530 s each on 16 vCPUs (AMD EPYC, Intel Xeon).", "HSE06 single point in our DFT code, 4 runs (154 atoms): 610 to 1,066 s each on 16 vCPUs (AMD EPYC, Intel Xeon)."]}